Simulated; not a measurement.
{"formula": "Ba4PdTaO8", "space_group": "Cmmm", "property": "infrared spectrum", "method": {"name": "r²SCAN, from the harmonic vibrations at Γ and the Born charges, with those charges from Berry phases, and with the electronic permittivity in HSE06", "program": "dft", "known_error": "In our tests of r²SCAN on 200 measured infrared and Raman lines of 41 crystals, half of the frequencies were within 1.6% and nine in ten within 7%, soft ones worst, but no intensity was compared with a measurement; none of those tests was on a magnet."}, "notes": ["In our tests HSE06's electronic permittivity was 5% below the measured one in MnO, and 7 to 25% below PBEsol+U's in four oxides.", "By symmetry, the optical modes are 6Ag + 5B1g + 2B2g + 5B3g, seen in Raman spectra alone; 7B1u + 6B2u + 7B3u, seen in infrared spectra alone; and Au, seen in neither.", "Only a few kinds of bond are examined in naming a mode's motion, so it may also stretch others.", "The magnetic order has less symmetry than the atoms, and the modes are averaged over its domains, so any splitting that it causes is left out.", "The lines are at their harmonic, transverse frequencies. Stability away from Γ wasn't calculated. Intensities are areas, averaged over directions and for a mole of the formula as it's written. A relative one has the largest as 100, and is null where symmetry forbids the line. Brackets give the direction of the field that is absorbed. Only the main shares of the kinetic energy are given.", "The values leave out spin–orbit coupling.", "The remaining notes are on the crystal's structure and ground state.", "r²SCAN can choose the wrong magnetic order, or give one to a crystal that really has none."], "caution": "Some of these results are doubtful; see the notes after them.", "values": {"infrared_active_lines": 20, "strongest_line_cm-1": 534, "its_intensity_km_per_mol": 2025, "total_intensity_km_per_mol": 14033, "highest_polar_longitudinal_frequency_cm-1": 661, "lines": [{"frequency_cm-1": 82, "symmetry": "B3g", "relative_intensity": null, "raman_active": true, "kinetic_energy": "Ba 96%"}, {"frequency_cm-1": 83, "symmetry": "B3u (∥ a)", "relative_intensity": 0, "raman_active": false, "kinetic_energy": "Ba 87%"}, {"frequency_cm-1": 86, "symmetry": "B1g", "relative_intensity": null, "raman_active": true, "kinetic_energy": "Ba 97%"}, {"frequency_cm-1": 99, "symmetry": "B3g", "relative_intensity": null, "raman_active": true, "kinetic_energy": "Ba 88%"}, {"frequency_cm-1": 101, "symmetry": "B1u (∥ c)", "relative_intensity": 0, "raman_active": false, "kinetic_energy": "Ba 82%"}, {"frequency_cm-1": 102, "symmetry": "B1g", "relative_intensity": null, "raman_active": true, "kinetic_energy": "Ba 80%, O 20%"}, {"frequency_cm-1": 105, "symmetry": "B2u (∥ b)", "relative_intensity": 0, "raman_active": false, "kinetic_energy": "Ba 95%"}, {"frequency_cm-1": 122, "symmetry": "B3u (∥ a)", "relative_intensity": 24, "raman_active": false, "kinetic_energy": "Ba 46%, Pd 22%, O 20%"}, {"frequency_cm-1": 123, "symmetry": "B1u (∥ c)", "relative_intensity": 24, "raman_active": false, "kinetic_energy": "Ba 52%, O 20%, Pd 18%"}, {"frequency_cm-1": 128, "symmetry": "Ag", "relative_intensity": null, "raman_active": true, "kinetic_energy": "Ba 100%"}, {"frequency_cm-1": 137, "symmetry": "B3g", "relative_intensity": null, "raman_active": true, "kinetic_energy": "O 84%, Ba 16%"}, {"frequency_cm-1": 149, "symmetry": "B2u (∥ b)", "relative_intensity": 22, "raman_active": false, "kinetic_energy": "Ba 43%, Ta 24%, Pd 18%"}, {"frequency_cm-1": 156, "symmetry": "Ag", "relative_intensity": null, "raman_active": true, "kinetic_energy": "Ba 100%"}, {"frequency_cm-1": 162, "symmetry": "B2g", "relative_intensity": null, "raman_active": true, "kinetic_energy": "O 100%"}, {"frequency_cm-1": 175, "symmetry": "B1g", "relative_intensity": null, "raman_active": true, "kinetic_energy": "O 77%, Ba 23%"}, {"frequency_cm-1": 178, "symmetry": "B2u (∥ b)", "relative_intensity": 6, "raman_active": false, "kinetic_energy": "Pd 44%, Ta 39%"}, {"frequency_cm-1": 181, "symmetry": "B3u (∥ a)", "relative_intensity": 1, "raman_active": false, "kinetic_energy": "O 48%, Pd 31%, Ta 17%"}, {"frequency_cm-1": 192, "symmetry": "B1u (∥ c)", "relative_intensity": 0, "raman_active": false, "kinetic_energy": "Pd 37%, O 37%, Ta 25%"}, {"frequency_cm-1": 216, "symmetry": "B3g", "relative_intensity": null, "raman_active": true, "kinetic_energy": "O 100%"}, {"frequency_cm-1": 218, "symmetry": "B1g", "relative_intensity": null, "raman_active": true, "kinetic_energy": "O 100%"}, {"frequency_cm-1": 238, "symmetry": "B3u (∥ a)", "relative_intensity": 19, "raman_active": false, "kinetic_energy": "O 81%, Ta 15%"}, {"frequency_cm-1": 240, "symmetry": "B1u (∥ c)", "relative_intensity": 21, "raman_active": false, "kinetic_energy": "O 85%"}, {"frequency_cm-1": 291, "symmetry": "Au", "relative_intensity": null, "raman_active": false, "kinetic_energy": "O 100%"}, {"frequency_cm-1": 294, "symmetry": "B3u (∥ a)", "relative_intensity": 97, "raman_active": false, "kinetic_energy": "O 82%"}, {"frequency_cm-1": 297, "symmetry": "B1u (∥ c)", "relative_intensity": 94, "raman_active": false, "kinetic_energy": "O 82%"}, {"frequency_cm-1": 302, "symmetry": "B3u (∥ a)", "relative_intensity": 0, "raman_active": false, "kinetic_energy": "O 58%, Pd 31%"}, {"frequency_cm-1": 312, "symmetry": "B1u (∥ c)", "relative_intensity": 0, "raman_active": false, "kinetic_energy": "O 64%, Pd 22%"}, {"frequency_cm-1": 349, "symmetry": "B2u (∥ b)", "relative_intensity": 83, "raman_active": false, "kinetic_energy": "O 78%"}, {"frequency_cm-1": 368, "symmetry": "B3g", "relative_intensity": null, "raman_active": true, "kinetic_energy": "O 100%"}, {"frequency_cm-1": 369, "symmetry": "B1g", "relative_intensity": null, "raman_active": true, "kinetic_energy": "O 100%"}, {"frequency_cm-1": 408, "symmetry": "Ag", "relative_intensity": null, "raman_active": true, "kinetic_energy": "O 100%"}, {"frequency_cm-1": 444, "symmetry": "B2u (∥ b)", "relative_intensity": 89, "raman_active": false, "kinetic_energy": "O 86%", "motion": "stretches Pd–O"}, {"frequency_cm-1": 464, "symmetry": "B2u (∥ b)", "relative_intensity": 12, "raman_active": false, "kinetic_energy": "O 96%", "motion": "stretches Ta–O"}, {"frequency_cm-1": 481, "symmetry": "B2g", "relative_intensity": null, "raman_active": true, "kinetic_energy": "O 100%", "motion": "stretches Ta–O and Pd–O"}, {"frequency_cm-1": 493, "symmetry": "Ag", "relative_intensity": null, "raman_active": true, "kinetic_energy": "O 100%", "motion": "stretches Pd–O"}, {"frequency_cm-1": 533, "symmetry": "B1u (∥ c)", "relative_intensity": 99, "raman_active": false, "kinetic_energy": "O 97%", "motion": "stretches Ta–O and Pd–O"}, {"frequency_cm-1": 534, "symmetry": "B3u (∥ a)", "relative_intensity": 100, "raman_active": false, "kinetic_energy": "O 97%", "motion": "stretches Ta–O and Pd–O"}, {"frequency_cm-1": 551, "symmetry": "Ag", "relative_intensity": null, "raman_active": true, "kinetic_energy": "O 100%", "motion": "stretches Ta–O"}, {"frequency_cm-1": 774, "symmetry": "Ag", "relative_intensity": null, "raman_active": true, "kinetic_energy": "O 100%", "motion": "stretches Ta–O and Pd–O"}]}, "structure": {"cell": {"a": 5.856, "b": 13.178, "c": 5.847}, "sites": [["Ba", "4i", 0, 0.3546, 0], ["Ba", "4j", 0, 0.1434, 0.5], ["Pd", "2a", 0, 0, 0], ["Ta", "2c", 0.5, 0, 0.5], ["O", "4i", 0, 0.1561, 0], ["O", "4j", 0, 0.3468, 0.5], ["O", "8o", 0.2615, 0, 0.2614]], "relaxed_in": "r²SCAN", "starting_structure": "a calculated one, made by putting other elements into a structure from the Materials Project or the Crystallography Open Database and relaxing it with the learned potential PET-OMat"}, "ground_state": {"method": "r²SCAN", "program": "dft", "energy_above_hull_meV_per_atom": 11, "magnetic_order": "antiferromagnetic"}, "notes_on_the_results": {"notes": ["The second strongest line, at 533 cm⁻¹, is 99% as strong as the strongest, so a small error could make them change places.", "The Born charges, as means over directions and each element's atoms, are 2.75 for Ba, 2.77 for Pd, 7.16 for Ta and −2.62 for O. A line's dipole needn't follow from the mean Born charges, since their principal values run from −4.91 to −1.40 for O.", "The remaining notes are on the crystal's structure and ground state.", "Without a U, the gap in r²SCAN of a compound with moments on an open d shell can be several times too narrow."]}, "run_times": {"this_property": ["r²SCAN finite-difference Γ-point phonons with their ground state (28 atoms, 60 k-points, spin-polarised): 18 min on 16 vCPUs (AMD EPYC).", "r²SCAN single point with Berry-phase polarisation, 27 runs (28 atoms, 140 k-points, spin-polarised): 28 s to 3.3 min each on 16 vCPUs, summing to 39 min.", "HSE06 single point (28 atoms, 18 k-points, spin-polarised): 71 s on 16 vCPUs (AMD EPYC).", "HSE06 DFPT permittivity and Born charges with their ground state (28 atoms, 18 k-points, further k-points of its own for the field's response, spin-polarised): 19 min on 32 vCPUs (AMD EPYC).", "Together these used 26 vCPU-hours."]}}